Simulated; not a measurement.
{"formula": "HfNb3C2As2", "space_group": "P3m1", "property": "electric field gradients and quadrupole couplings", "method": {"name": "r²SCAN", "program": "dft", "known_error": "In our tests on 74 crystals, 83 quadrupole couplings of various elements lay typically 10% from the measured ones, and within 25% four times in five, though small ones can be far off."}, "notes": ["The gradients are for atoms at rest. Vzz is the tensor's principal value of largest size. A coupling is the size of eQVzz/h, for the isotope's tabulated quadrupole moment Q (Stone, IAEA, INDC(NDS)-0833, 2021). A site's number counts its element's sites in the structure's order.", "Spin–orbit coupling is left out, which can move the gradients at and beside Hf. In our tests it moved some heavy elements' by next to nothing, and Bi's in Bi₂Se₃ by over half."], "structure": {"cell": {"a": 3.356, "c": 12.029}, "sites": [["Hf", "1a", 0, 0, 0], ["Nb", "1a", 0, 0, 0.3118], ["Nb", "1b", "1/3", "2/3", 0.4985], ["Nb", "1b", "1/3", "2/3", 0.8038], ["C", "1c", "2/3", "1/3", 0.4057], ["C", "1c", "2/3", "1/3", 0.9006], ["As", "1a", 0, 0, 0.6523], ["As", "1b", "1/3", "2/3", 0.161]], "relaxed_in": "r²SCAN", "starting_structure": "a calculated one from the Open Quantum Materials Database"}, "values": {"sites": {"Hf": {"Vzz_1e21_V_per_m2": 4.5, "asymmetry": 0.0, "isotope": "177Hf", "quadrupole_coupling_size_MHz": 367, "highest_NQR_line_MHz": 78.6}, "Nb1": {"Vzz_1e21_V_per_m2": -0.4, "asymmetry": 0.0, "isotope": "93Nb", "quadrupole_coupling_size_MHz": 3.11, "highest_NQR_line_MHz": 0.518}, "Nb2": {"Vzz_1e21_V_per_m2": 1.01, "asymmetry": 0.0, "isotope": "93Nb", "quadrupole_coupling_size_MHz": 7.78, "highest_NQR_line_MHz": 1.3}, "Nb3": {"Vzz_1e21_V_per_m2": -0.51, "asymmetry": 0.0, "isotope": "93Nb", "quadrupole_coupling_size_MHz": 3.96, "highest_NQR_line_MHz": 0.661}, "C1": {"Vzz_1e21_V_per_m2": 0.24, "asymmetry": 0.0}, "C2": {"Vzz_1e21_V_per_m2": 0.07, "asymmetry": 0.0}, "As1": {"Vzz_1e21_V_per_m2": -5.11, "asymmetry": 0.0, "Vzz_axis": "along c", "isotope": "75As", "quadrupole_coupling_size_MHz": 38.4, "highest_NQR_line_MHz": 19.2}, "As2": {"Vzz_1e21_V_per_m2": -3.97, "asymmetry": 0.0, "Vzz_axis": "along c", "isotope": "75As", "quadrupole_coupling_size_MHz": 29.8, "highest_NQR_line_MHz": 14.9}}}, "ground_state": {"method": "r²SCAN", "program": "dft", "energy_above_hull_meV_per_atom": 4, "magnetic_order": "none"}, "notes_on_the_results": {"notes": ["By Löwdin's projections, As1's p orbital along the axis of Vzz holds 1.29 electrons, and the two across it 1.20 each on average; As2's p orbital along the axis of Vzz holds 1.30 electrons, and the two across it 1.22 each on average. These counts move charge from anions to cations, so they compare only between sites with like neighbours, and to about 0.03 electron. In our tests an imbalance of under 0.2 electron followed the gradient poorly.", "At Hf, Nb1, Nb2, Nb3, C1 and C2, a coarser mesh of k-points may change the gradient by up to a quarter, or by 0.04 × 10²¹ V/m² where it is small."]}, "run_times": {"this_property": ["r²SCAN single point with electric field gradients, 2 runs (8 atoms): 19 s (1,800 k-points) and 30 s (4,032 k-points) on 16 vCPUs (AMD EPYC).", "r²SCAN single point (8 atoms, 900 k-points): 33 s on 4 vCPUs (AMD EPYC).", "Together these used 15 vCPU-minutes."]}}